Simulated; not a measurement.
{"formula": "CaZn(AsO4)(OH)", "space_group": "P2_12_12_1", "property": "effective masses", "method": {"name": "r²SCAN without spin–orbit coupling or phonons, as the bare bands' conductivity masses, averaged over each edge's carriers at 300 K", "program": "The DFT code and BoltzTraP2 26.3.1", "known_error": "In our tests against HSE06 with spin–orbit coupling, r²SCAN's mean masses were 8% off for the electrons of 12 semiconductors and 13% off for the holes of nine, which were mostly too light."}, "notes": ["A carrier's mass is the harmonic mean over directions.", "The distance to the next band is the least at one k-point, among the states within 0.1 eV of the edge.", "The remaining notes are on the crystal's structure and ground state.", "The gap in r²SCAN is typically 20 to 30% too narrow, by our tests."], "structure": {"cell": {"a": 5.922, "b": 7.496, "c": 9.03}, "sites": [["Ca", "4a", 0.024, 0.1308, 0.1718], ["Zn", "4a", 0.242, 0.2647, 0.5064], ["H", "4a", 0.0218, -0.0059, 0.4796], ["As", "4a", 0.0172, 0.624, 0.6766], ["O", "4a", 0.0083, 0.1079, 0.4272], ["O", "4a", 0.0108, 0.9482, 0.9424], ["O", "4a", 0.0916, 0.793, 0.5623], ["O", "4a", 0.2309, 0.152, 0.7324], ["O", "4a", 0.2433, 0.6036, 0.791]], "relaxed_in": "r²SCAN", "starting_structure": "a measured one from the Crystallography Open Database"}, "values": {"electron_mass_mₑ": 0.43, "electron_masses_by_direction_mₑ": {"along a": 0.4, "along c": 0.45, "along b": 0.45}, "electron_density_of_states_mass_mₑ": 0.43, "effective_density_of_conduction_states_at_300_K_per_cm3": 7e+18, "conduction_bottom_at": "Γ", "distance_to_the_next_conduction_band_eV": 1.34, "hole_mass_mₑ": 2.9, "hole_masses_by_direction_mₑ": {"along a": 1.1, "along c": 17, "along b": 23}, "hole_density_of_states_mass_mₑ": 5.8, "effective_density_of_valence_states_at_300_K_per_cm3": 3.5e+20, "valence_top_at": "Γ", "distance_to_the_next_valence_band_eV": 0.0}, "ground_state": {"method": "r²SCAN", "program": "dft", "energy_above_hull_meV_per_atom": 0, "magnetic_order": "none"}, "run_times": {"this_property": ["r²SCAN single point with band energies, 6 runs (36 atoms, 24 k-points): from 32 s (bands at 30 k-points) to 4.0 min (bands at 320 k-points) on 16 vCPUs, summing to 11 min.", "BoltzTraP2, band interpolation and Boltzmann transport (36 atoms, 5 bands, 433 irreducible k-points): 13 s on 4 vCPUs (AMD EPYC).", "Together these used 3.1 vCPU-hours."]}}